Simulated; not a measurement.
{"formula": "AuSbO3", "space_group": "C2/m", "property": "point defect", "of": {"defect": "Sb vacancy"}, "method": {"name": "HSE06 supercell at one k-point, with the atoms held where r²SCAN left them after a search in PBEsol, and corrected for its size", "program": "VASP 6.6.1, with our DFT code for the band gap and the permittivities, and pydefect 0.10.1 for the correction", "known_error": "This sort of defect wasn't checked systematically, but donors' levels deeper than 0.1 eV were 0.3 eV from measured ones on average, and anion vacancies' 0.5 eV; those tests had no host whose gap r²SCAN closes."}, "notes": ["Charges from +1 to −3 were calculated, in a supercell of 60 atoms whose images lie 9.5 Å apart. There, at one mean-value k-point, away from Γ, VASP relaxed 35 defect structures with PBEsol, and then, with r²SCAN, the best at each charge that the defect held. A relaxation stops, often at its first step in the second functional, once it is predicted to gain under 4 meV more in the first or 8 meV in the second, and that gain is counted. One that runs out of steps may have up to 50 meV left. The size correction (after Kumagai and Oba) uses a static permittivity of 5.7 to 7.8 by axis, from our DFT code's perturbation theory with r²SCAN. That functional gives this crystal next to no gap, so the permittivity is a rough one, from a coarse k-mesh that avoids the points of high symmetry, and with the response to a field in HSE06.", "At a charge of −1 or above, the vacancy's holes can bond the anions around it in many ways. So further starting structures brought those anions together, or moved one towards the empty site. The most promising new structures, if any, were also relaxed in r²SCAN, and count where it finds them clearly lower. A still lower one isn't ruled out.", "Only the nearest neighbours are listed, so longer bonds may be left out."], "caution": "Some of these results are doubtful; see the notes after them.", "structure": {"cell": {"a": 5.394, "b": 9.218, "c": 6.471, "beta": 105.76}, "sites": [["Au", "4g", 0, 0.1813, 0], ["Sb", "4h", 0, 0.34, 0.5], ["O", "4i", 0.4458, 0, 0.6832], ["O", "8j", 0.1294, 0.1893, 0.329]], "relaxed_in": "r²SCAN", "starting_structure": "a calculated one from the Open Quantum Materials Database"}, "values": {"host_band_gap_eV": 0.52, "stable_charges": [0, -1], "further_charges_may_be_stable": true, "transition_levels": [{"charges": "0/-1", "above_valence_band_eV": null, "below_conduction_band_eV": null}]}, "ground_state": {"method": "r²SCAN", "program": "our DFT code", "energy_above_hull_meV_per_atom": 40, "magnetic_order": "none"}, "notes_on_the_results": {"notes": ["The perfect crystal gains by a distortion that a defect or a carrier set off in another calculation, so it is probably unstable at 0 K, and these numbers are for the undistorted form.", "VASP then ran HSE06 on two of the defect's structures and on the perfect cell, with the atoms held. Those are the states that were stable in r²SCAN or might become so, and the hybrid hasn't tested any other charge. The valence-band top is the perfect cell's highest level, moved by r²SCAN's step from its k-point to the true top, and the gap of 0.5 eV is HSE06's by our DFT code. Spin–orbit coupling is left out, and may narrow that gap by up to a few tenths of an eV.", "As the Fermi level rises through the gap, the defect's charge goes from 0 to −1. (0/−1) isn't settled: at a charge of 0, not every starting structure settled in the search for a distortion that traps its hole. It isn't known whether the defect can turn positive.", "Counting from the valence-band top, the study from r²SCAN's energies, in the same gap, has (0/−1) not settled; (−1/−2) at 0.40 eV.", "At a charge of −1, one O atom nearby moves 1.1 Å, and then has 1 O at 1.48 Å, while one other O atom moves 0.6 Å.", "At a charge of −1, HSE06 leaves a force of 0.7 eV/Å, net of any in the perfect cell, on an atom, so that state might gain up to some tenths of an eV by relaxing. At a charge of −1 a carrier has a wide orbital, which in so small a cell gains up to 0.14 eV too much by exchange with itself, so it may be bound that much less.", "The closed shell at a charge of −3 didn't come out stable, but may be, since in r²SCAN the size correction and the valence-band top's move to HSE06's come to over two thirds of its level's height.", "The study in r²SCAN has these doubts, which the hybrid hasn't tested. With the Fermi level at the valence-band top, Au on Sb's site and a distant vacancy of Au together cost 3.6 eV less, so there this vacancy may turn into such a pair.", "In r²SCAN the crystal's bands meet or nearly do, so its step to the valence-band top is rough.", "The remaining notes are on the crystal's structure and ground state.", "The ground state's bands, in r²SCAN, touch or overlap only slightly, and that functional can close a real gap."]}, "run_times": {"this_property": ["Our DFT code, r²SCAN single point, 2 runs (10 atoms): 5 s (63 k-points) and 9 s (245 k-points) on 4 vCPUs.", "Our DFT code, r²SCAN single point with band energies, 5 runs (10 atoms): from 8 s (180 k-points, bands at 27 k-points) to 2.7 min (180 k-points, bands at 1,373 k-points) on 4 vCPUs, summing to 3.4 min.", "Our DFT code, HSE06 single point with band energies, 2 runs (10 atoms, 100 k-points): 52 s (bands at 4 k-points) and 2.2 min (bands at 5 k-points) on 16 vCPUs.", "Our DFT code, r²SCAN DFPT permittivity and Born charges with their ground state (10 atoms, 48 k-points): 2.4 min on 4 vCPUs (AMD EPYC 9R45).", "Our DFT code, HSE06 DFPT permittivity and Born charges with their ground state (10 atoms, 48 k-points): 12 min on 16 vCPUs (AMD EPYC).", "Our DFT code, r²SCAN DFPT Γ-point phonons with their ground state (10 atoms, 48 k-points): 20 s on 16 vCPUs (AMD EPYC).", "pydefect, finite-size charge corrections, 40 runs: 2 to 3 s each on 4 vCPUs, summing to 85 s.", "Its runs, timed or not, include those on the perfect crystal, and the semilocal search for the defect's structures."]}}